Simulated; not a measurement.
{"formula": "BaSnS2", "space_group": "P2_1/c", "property": "an insulator's quasiparticle gap, as photoemission measures it", "method": {"name": "G₀W₀, starting from the crystal as relaxed in r²SCAN+rVV10", "program": "dft", "settings": {"start": "HSE06"}, "as_run": ["G₀W₀ from HSE06, by the DFT code, on the structure that r²SCAN+rVV10 relaxed in the DFT code, with the screening's full dependence on frequency and without spin–orbit coupling or phonons."], "by_quantity": ["band gap, least direct gap: G₀W₀ from HSE06"], "in_general": "One step of many-body perturbation theory corrects a starting functional's band edges for screened exchange and correlation. Excitons, phonons and spin–orbit coupling, which usually lower absorption edges, are left out. Started from r²SCAN it averaged 0.1 eV above 24 simple solids' measured gaps, and started from HSE06 0.3, scattering by 0.2. From r²SCAN, shallow filled d levels left gaps too narrow, by 1.4 eV in CuCl and 0.5 in ZnO, probably partly because our basis is incomplete. The DFT code calculates the quasiparticle levels. Our own scripts extrapolate them in plane waves and k-points, interpolate the corrections onto the crystal's denser bands, and for heavy atoms may estimate spin–orbit coupling from its effect in r²SCAN."}, "notes": ["G₀W₀ from HSE06, by the DFT code, on the structure that r²SCAN+rVV10 relaxed in the DFT code, with the screening's full dependence on frequency and without spin–orbit coupling or phonons."], "caution": "Some of these results are doubtful; see the notes after them.", "values": {"band_gap_by_G₀W₀_from_HSE06_in_eV": 2.92, "least_direct_gap_by_G₀W₀_from_HSE06_in_eV": 3.07, "excess_of_the_least_direct_gap_over_the_band_gap_by_G₀W₀_from_HSE06_in_eV": 0.15}, "structure": {"cell": {"a": 6.102, "b": 12.155, "c": 6.262, "beta": 97.26}, "sites": [["Ba", "4e", 0.063, 0.1188, 0.2594], ["Sn", "4e", 0.4527, 0.6317, 0.6979], ["S", "4e", 0.1311, 0.125, 0.7669], ["S", "4e", 0.4221, 0.6605, 0.1061]], "relaxed_in": "r²SCAN+rVV10", "starting_structure": "a measured one from the Crystallography Open Database"}, "notes_on_the_results": {"notes": ["Band gap by G₀W₀: 2.92 eV, indirect, from a point near k = (0.46, 0, −0.36) to the zone-boundary point k = (0.5, 0, 0). The least direct gap is 3.07 eV, at the zone-boundary point k = (0.5, 0, 0). Here k is in the reciprocal axes of the conventional cell.", "In HSE06, G₀W₀'s two edge states lie 2.38 eV apart. With bare exact exchange in place of HSE06's exchange and correlation they would lie 7.1 eV apart, so screening takes back 4.2 eV. The quasiparticles' weights Z are 0.79 at the top and 0.81 at the bottom.", "Convergence: 16 k-points, with the screening and the empty bands cut off at 100 eV, give an unconverged 2.81 eV. Extrapolating the mesh, from 8 and 16 points, changes that by −0.01 eV. Extrapolating the basis, by runs with harder PAW files and cutoffs of up to 260 eV on a coarser mesh, from r²SCAN, and by a remainder that is fitted to higher cutoffs in small cells, changes it by +0.12 eV. An edge lies between the mesh's points, where the correction is interpolated. The numerical error is about ±0.06 eV, mostly from the basis.", "Spin–orbit coupling changes r²SCAN's gap by under 0.02 eV."], "on_the_method": {"caveats": ["An edge lies between the mesh's points, where the correction is interpolated. The numerical error is about ±0.06 eV, mostly from the basis."], "uncertainty_of_the_calculation": {"band gap": "0.06 eV"}}}, "run_times": {"this_calculation": ["G₀W₀@HSE06 quasiparticle energies with their ground state (16 atoms, 8 k-points, 1,118 bands, 100 eV screening cutoff): 38 s on 16 vCPUs (AMD EPYC).", "G₀W₀@HSE06 quasiparticle energies with their ground state (16 atoms, 16 k-points, 1,118 bands, 100 eV screening cutoff): 53 s on 60 vCPUs (AMD EPYC).", "G₀W₀@r²SCAN quasiparticle energies with their ground state, 2 runs (16 atoms, 2 k-points): 20 s (1,118 bands, 100 eV screening cutoff) and 34 s (1,214 bands, 105 eV screening cutoff) on 4 vCPUs (AMD EPYC).", "G₀W₀@r²SCAN quasiparticle energies with their ground state (16 atoms, 2 k-points, 2,305 bands, 165 eV screening cutoff): 26 s on 16 vCPUs (AMD EPYC).", "G₀W₀@r²SCAN quasiparticle energies with their ground state (16 atoms, 2 k-points, 4,474 bands, 260 eV screening cutoff): 89 s on 60 vCPUs (AMD EPYC).", "r²SCAN+rVV10 single point with band energies (16 atoms, 20 k-points, bands at 6 k-points): 9 s on 4 vCPUs (AMD EPYC).", "r²SCAN single point (16 atoms, 20 k-points): 9 s on 4 vCPUs (AMD EPYC).", "r²SCAN single point (16 atoms, 84 k-points): 9 s on 16 vCPUs (AMD EPYC).", "r²SCAN single point with band energies, 3 runs (16 atoms, 20 k-points): from 9 s (bands at 33 k-points) to 11 s (bands at 64 k-points) on 16 vCPUs (AMD EPYC), summing to 30 s.", "r²SCAN single point with band energies, 2 runs (16 atoms, 20 k-points): 8 s (bands at 2 k-points) and 15 s (bands at 11 k-points) on 4 vCPUs (AMD EPYC).", "r²SCAN+SOC single point with band energies (16 atoms, 20 k-points, with a search for the band edges over many further k-points): 20 s on 16 vCPUs (AMD EPYC).", "Together these used 3.0 vCPU-hours."]}}